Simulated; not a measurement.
{"fragment": "Mo(CH3C(CH2)(CH3)N)((CH3)3CN)", "formula": "MoC8H17N2", "face": "Mo(321)", "about": "Part of a network of reactions for the thermal atomic layer deposition of Mo on itself. The slab was cut from the crystal at rev-vdW-DF2's lattice (a = 3.149 Å), and is 8.2 Å thick, with its lowest 45% of atoms held. It has narrow (110) terraces, between close-packed steps. In rev-vdW-DF2's tests of this slab with Cl, CO and an adatom, a finer k-mesh than the energies' moved an energy of adsorption by up to 0.02 eV (0.9%), a wider cell (where the site was the same) by 0.010 eV (0.5%), and more held layers by 0.007 eV (0.4%), where the percentages are of those energies' mean size.", "method": "Plane-wave PAW DFT. rev-vdW-DF2 made the structures and vibrations, from starts that learned potentials proposed, and r²SCAN+rVV10, optB88-vdW and RPBE are single points on those structures. optB88-vdW is close kin to rev-vdW-DF2, so their agreement shows little, and RPBE has no dispersion, so it binds large fragments too weakly. A star marks what is adsorbed. Each fragment is alone in its cell on a clean face, where a film that grows is crowded and rough. Energies are electronic, with no zero-point energy unless they say so. The slab is Mo99, with its lowest 45 atoms held, in a cell of 1.67 nm² by 27.5 Å, with a dipole correction. Its k-mesh is 2×2 shifted for structures and 2×2 shifted for energies, which are extrapolated from a Gaussian smearing of 0.2 eV. Each energy had a search for lower electronic states. rev-vdW-DF2's also tested for a magnet, and the other methods have spin only where it found one. Free molecules and solids were relaxed in rev-vdW-DF2 too, in cells and meshes of their own, and each method has one cutoff for them and the slab. Atoms count as bonded within 1.22 times the sum of their covalent radii plus 0.1 Å, and hollows of different stacking aren't told apart. Wavenumbers are with the slab held still, so by the reduced mass the stretch of a bond to one of its atoms is too low, by up to about half where that atom is much the lighter.", "search": "The learned potential PET-MAD relaxed 112 starts, which were made by docking it at random sites. It then tried 96 changes to the lowest. Another learned potential relaxed 144 more starts. DFT relaxed 2 of the proposed structures.", "known_errors": ["Against 9 binding energies of H, O and small molecules on Ru, Rh and Ir, derived from measurements, the mean absolute error was 0.33 eV (29% of the mean size) in rev-vdW-DF2, 0.49 (43%) in r²SCAN+rVV10, 0.33 (29%) in optB88-vdW and 0.29 (25%) in RPBE. In rev-vdW-DF2, all of them were too strong. RPBE's error is mostly that of NH₃ and two alkanes, which it binds too weakly or not at all. In rev-vdW-DF2, 7 differences between them of over 0.2 eV (0.61 on average) were 25% off, and 100% had the right sign. So rev-vdW-DF2 missed our pass mark (0.2 eV and 25%, with differences under 50% off and 85% right in sign). Trends between faces are barely tested. No measured case had a halogen, a precursor or a large ligand, or was on Mo or a compound.", "In all 26 whole reactions that were checked against tabulated enthalpies (of metal halides, carbonyls and RuO₄), all four methods put the way from the gaseous precursor to the film too far uphill, by a mean 1.6 to 1.9 eV a molecule (47% to 57% of the mean size). Their spread doesn't show this error, and how it's shared among the steps is unknown.", "A random 75 early fragments were searched again, about three times as hard and from another seed. In rev-vdW-DF2 that found a state over 0.1 eV lower (3% of a mean formation energy) in 6 of them, by at most 0.8 eV. The larger ones among them had had about 50 to 65 starts on PET-MAD, where later ones have 112."], "first_starts_that_became_something_else_on_PET-MAD": {"Mo(cyclo[C(CH3)2CH2N])((CH3)3CN)*": 7, "Mo(CH3C(CH2)(CH3)N)* + (CH3)3CN*": 1, "Mo((CH3)3CN)* + CH3C(CH2)(CH3)N*": 1}, "formation_energy_eV": {"reaction": "Mo(solid) + 8 CH4(g) + 2 NH3(g) → Mo(CH3C(CH2)(CH3)N)((CH3)3CN)* + 10.5 H2(g)", "rev-vdW-DF2": 1.85, "r²SCAN+rVV10": 2.27, "optB88-vdW": 1.71, "RPBE": 5.55, "range": "3.84 eV, 135% of their mean size (0.56 eV without RPBE)", "signs": "agree"}, "in_rev-vdW-DF2": {"bonded": "Mo to 6 Mo; C to 2 Mo; H to 1 Mo; N to 3 Mo; N to 2 Mo", "bonds_to_the_slab_Å": {"Mo1–Mo(s)": [2.42, 2.76, 2.82, 2.97, 2.99, 3.05], "C2–Mo(s)": [2.28, 2.38], "H3–Mo(s)": [2.16], "N14–Mo(s)": [2.14, 2.16, 2.6], "N28–Mo(s)": [2.1, 2.11]}, "own_bonds_Å": {"C2–C5": 1.55, "C5–C6": 1.53, "C5–C10": 1.53, "Mo1–N14": 2.03, "C5–N14": 1.51, "C15–C19": 1.53, "C19–C20": 1.53, "C19–C24": 1.54, "Mo1–N28": 2.06, "C19–N28": 1.5}, "bader_charge_e": -1.71, "bader_charges_e": {"Mo1": 0.65, "C2": -0.44, "C5": 0.32, "C6": 0.01, "C10": 0.02, "N14": -1.24, "C15": 0.02, "C19": 0.34, "C20": 0.01, "C24": 0.01, "N28": -1.25}, "work_function_eV": {"clean": 4.46, "with_it": 3.81}, "d_band_centre_of_the_bonded_atoms_when_clean_eV": -0.18, "largest_move_of_a_slab_atom_Å": 0.13, "wavenumbers_cm-1": "55 69 70 89 118 137 149 163 191 207 212 222 223 232 238 249 276 285 292 356 366 371 385 412 444 488 510 522 532 536 586 763 766 842 893 896 898 909 919 925 963 996 1007 1007 1059 1126 1152 1160 1198 1200 1202 1332 1339 1341 1342 1354 1370 1409 1413 1413 1415 1418 1428 1432 1438 1440 1446 2640 2902 2907 2907 2911 2927 2935 2969 2975 2977 2981 2989 2994 2998 3004 3007 3011", "structure_Å": "Mo1 0.00 0.00 0.80; C2 -2.95 3.10 1.91; H3 -3.93 2.60 2.19; H4 -2.95 4.01 2.54; C5 -1.79 2.13 2.25; C6 -2.30 0.90 3.02; H7 -1.48 0.20 3.24; H8 -2.74 1.21 3.98; H9 -3.06 0.37 2.43; C10 -0.70 2.83 3.08; H11 -0.34 3.74 2.56; H12 0.16 2.17 3.24; H13 -1.11 3.14 4.06; N14 -1.19 1.64 0.95; C15 1.50 -0.89 3.77; H16 2.43 -0.48 3.34; H17 0.73 -0.10 3.74; H18 1.67 -1.16 4.82; C19 1.04 -2.13 2.97; C20 2.12 -3.21 3.06; H21 2.29 -3.50 4.11; H22 1.83 -4.11 2.49; H23 3.08 -2.85 2.65; C24 -0.28 -2.68 3.54; H25 -0.59 -3.57 2.97; H26 -0.15 -2.97 4.59; H27 -1.08 -1.93 3.47; N28 0.84 -1.73 1.54; Mo(s) -0.33 -0.69 -1.50; Mo(s) 2.04 0.69 -1.36; Mo(s) 0.07 2.35 -0.65; Mo(s) -2.41 0.95 -0.67; Mo(s) 2.30 -1.46 0.06; Mo(s) -0.17 -2.90 0.10; Mo(s) -4.40 2.65 0.08; Mo(s) -1.99 3.93 0.02"}, "run_times": ["a search for a fragment's poses with the learned potential PET-MAD (127 atoms): 1,759 s on 16 vCPUs (Intel Xeon).", "relaxations with a learned potential, and not DFT (127 atoms): 47 s on one shared H100.", "rev-vdW-DF2 relaxation of a slab, 3 runs (99 to 127 atoms): 82 to 1,032 s each on 16 vCPUs (AMD EPYC, Intel Xeon).", "rev-vdW-DF2 single point on a slab, with a search for lower electronic states, 3 runs (99 to 127 atoms): 55 to 1,282 s each on 16 vCPUs (AMD EPYC, Intel Xeon).", "r²SCAN+rVV10 single point on a slab, with a search for lower electronic states, 2 runs (99 to 127 atoms): 239 to 318 s each on 16 vCPUs (AMD EPYC).", "optB88-vdW single point on a slab, with a search for lower electronic states, 2 runs (99 to 127 atoms): 90 to 105 s each on 16 vCPUs (AMD EPYC).", "RPBE single point on a slab, with a search for lower electronic states, 2 runs (99 to 127 atoms): 40 to 70 s each on 16 vCPUs (AMD EPYC).", "rev-vdW-DF2 force constants of an adsorbate by finite differences in the DFT code, 5 runs (127 atoms): 1,323 to 3,400 s each on 16 vCPUs (AMD EPYC, Intel Xeon)."]}